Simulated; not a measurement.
{"formula": "TaNbVO6", "space_group": "P-31c", "property": "magnetic ground state among collinear orders", "method": {"name": "r²SCAN+U (U = 1 eV on V)", "program": "dft", "known_error": "On oxides and halides with a U in our tests, it told rightly whether a magnet has a net moment or is an antiferromagnet in 158 of 184, missed measured ordered moments by 0.3 μB on average, and gave an order to 10 of 11 that really have none. Its competing phases and elements may have used any of our builds. Put on one zero, their energies agreed within 0.13 meV per atom in nine of ten, but about one magnetic run in fifty ended in another state."}, "notes": ["The moments are spins alone, and a site's is that within a sphere whose radius is about 0.4 of its atom's shortest bond.", "The values with spin–orbit coupling rest on a further run, with no atom moved and the spins started along c. All the others leave it out.", "In our tests on oxides, the gap in r²SCAN with a U missed measured ones by 0.5 eV on average, and was about as often too wide as too narrow."], "caution": "Some of these results are doubtful; see the notes after them.", "structure": {"cell": {"a": 5.063, "c": 9.055}, "sites": [["Ta", "2c", "1/3", "2/3", 0.25], ["Nb", "2b", 0, 0, 0], ["V", "2d", "2/3", "1/3", 0.25], ["O", "12i", 0.0162, 0.3318, 0.1265]], "relaxed_in": "r²SCAN+U (U = 1 eV on V)", "starting_structure": "a calculated one from the Alexandria database"}, "values": {"magnetic_order": "antiferromagnetic", "kind_of_order_is_decided_in_this_method": true, "net_moment_μB_per_formula_unit": 0.0, "site_moments_μB": {"V": [2.02, -2.02]}, "with_spin_orbit": {"sizes_of_spin_moments_μB": {"V": 2.02}}, "without_it_on_the_same_k_points": {"sizes_of_spin_moments_μB": {"V": 2.02}}, "list_of_orders": [{"order": "the ground state's order (spins opposed in 2/3 of the V–V pairs at 5.06 Å and 1/3 at 5.39 Å)", "energy_meV_per_magnetic_atom": -10.6}, {"order": "spins opposed in 2/3 of the V–V pairs at 5.06 Å and half at 5.39 Å", "energy_meV_per_magnetic_atom": -8.9}, {"order": "spins opposed in 2/3 of the V–V pairs at 5.06 Å and 2/3 at 5.39 Å", "energy_meV_per_magnetic_atom": -7.2}, {"order": "spins opposed in none of the V–V pairs at 5.06 Å and all at 5.39 Å", "energy_meV_per_magnetic_atom": -6.9}, {"order": "parallel spins", "energy_meV_per_magnetic_atom": 0}]}, "ground_state": {"method": "r²SCAN+U", "program": "dft", "energy_above_hull_meV_per_atom": 39}, "notes_on_the_results": {"notes": ["By their coarse meshes of k-points, the list's energies can be several meV off.", "Spins are opposed in 2/3 of the V–V pairs at 5.06 Å and in 1/3 at 5.39 Å. The spins form (100) layers 1.5 to 2.9 Å apart, two up and two down.", "This is the lowest state found from seven collinear starts. The list's distances and energies, per V, are from rougher runs with fewer k-points, on the structure relaxed from parallel spins. With the full k-points, and relaxed only where that promised a gain, this state lies 10.5 meV per V below parallel spins. Relaxing this order promised next to no gain, so its structure is the one to which the parallel start relaxed. The list leaves out further states, from −3.6 up."]}}